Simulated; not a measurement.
{"material": "amorphous Si₀.₈Ga₀.₂O₁.₉ on 4H-SiC", "family": "amorphous insulators on GaN and silicon carbide", "design": {"channel": "4H-SiC", "host": "Si", "guest": "Ga", "share": 0.2, "nitrogen": 0}, "what": "one cell of amorphous Si₀.₈Ga₀.₂O₁.₉", "formula": "Ga8O76Si32", "method": "Quenched from the melt with the learned potential PET-MAD, which also gave the vibrations, and relaxed with its cell in r²SCAN (our DFT code). The gap with vibrations is from one snapshot, so its difference from the gap at rest is noisy. A gap is at Γ. It passes over one filled level for every 20 anions, and up to as many empty ones that are spread over fewer than ten atoms. The optical permittivity is from r²SCAN in VASP.", "check_against_measurements": {"summary": "Barriers for holes were compared with 18 photoemission values from three groups, mostly of simple oxides on GaN. A change of insulator within one group's values was 0.63 eV off, against 1.03 eV for predicting no change, but among the metal oxides alone it was hardly better than predicting no change. Barriers for electrons failed the same check (1.6 eV off, no better than no change), and oxynitrides, the interface's own dipole and the other properties are unchecked.", "properties": {"barrier for holes": {"bar": "missed, with an error in a change of 0.63 eV, where 0.5 was allowed and predicting no change gives 1.03", "least_change_taken_as_resolved": "0.65 eV"}}, "failed": {"barrier for electrons": "an error in a change of 1.63 eV, against a bar of 0.50 and 1.60 for predicting no change"}}, "known_limit": "Against 12 measured cases on GaN and SiC, ten of this method's conduction edges were within about 0.8 eV, as often high as low. MgO's was about 3 eV too low, and that of an oxide of Al and Ti 1.5 eV too high. So a change in the barrier for electrons between insulators was no better than predicting none.", "caveats": ["By our own rule, a cell is partly crystallised if its cations' strongest Bragg peak is over half a perfect crystal's. Glassy ones have 0.15 to 0.4 of it, and some lie between.", "The hybrid's gaps of these glasses can miss those of real films by about 2 eV either way. Silica's is 9.9 eV against a measured 8.9 (Afanas'ev and Stesmans, 2000), and MgO's barriers on GaN are 2.3 eV for holes and 0.1 for electrons, against a measured 1.2 and 2.8 (Supardan and colleagues, 2019)."], "quench_ps": 13.8, "partly_crystallised": false, "density_g_cm3": 2.458, "optical_permittivity_zz": 2.197, "gap_ev": {"r2scan": 4.584, "hse06": 5.797, "dielectric_dependent_pbe0": 8.763, "dielectric_dependent_pbe0_with_vibrations": 8.336}, "cations": {"Ga": {"anions_around": 3.75, "median_bond_angstrom": 1.816}, "Si": {"anions_around": 4.0, "median_bond_angstrom": 1.619}}, "largest_force_left_ev_angstrom": 0.023, "structure_from_learned_potential": {"lattice_angstrom": [[12.221, 0.0, 0.0], [0.0, 12.221, 0.0], [0.0, 0.0, 12.221]], "sites_fractional": [["O", 0.719, 0.6793, 0.9332], ["O", 0.0761, 0.722, 0.027], ["O", 0.714, 0.941, 0.5665], ["O", 0.5171, 0.2623, 0.3415], ["Si", 0.1486, 0.9006, 0.8402], ["Si", 0.0273, 0.8155, 0.5227], ["Ga", 0.9484, 0.4674, 0.0737], ["Si", 0.3159, 0.7399, 0.4097], ["O", 0.4866, 0.1307, 0.1759], ["O", 0.0628, 0.4023, 0.0127], ["O", 0.2629, 0.1829, 0.8395], ["Si", 0.8135, 0.8817, 0.0705], ["O", 0.5675, 0.7765, 0.6335], ["O", 0.2634, 0.4722, 0.0161], ["Ga", 0.1027, 0.5938, 0.4812], ["Si", 0.067, 0.8516, 0.0591], ["Ga", 0.2622, 0.7978, 0.6079], ["O", 0.3603, 0.3214, 0.1535], ["O", 0.0078, 0.6884, 0.55], ["Si", 0.7417, 0.6295, 0.4561], ["O", 0.0519, 0.8286, 0.391], ["Si", 0.9324, 0.5236, 0.3318], ["O", 0.7521, 0.7421, 0.524], ["Si", 0.6615, 0.2955, 0.615], ["O", 0.3632, 0.7725, 0.9794], ["O", 0.4158, 0.6708, 0.3579], ["Si", 0.29, 0.0632, 0.3499], ["O", 0.4734, 0.4831, 0.0723], ["O", 0.633, 0.3421, 0.1296], ["O", 0.866, 0.0893, 0.4837], ["O", 0.941, 0.8846, 0.0378], ["O", 0.908, 0.4765, 0.21], ["O", 0.7384, 0.9094, 0.9664], ["Si", 0.9825, 0.3956, 0.5358], ["O", 0.575, 0.3442, 0.5309], ["O", 0.7403, 0.5368, 0.5514], ["O", 0.336, 0.1392, 0.0352], ["O", 0.0585, 0.9772, 0.7858], ["O", 0.7173, 0.1435, 0.2679], ["Si", 0.1434, 0.8681, 0.3064], ["Si", 0.7278, 0.0122, 0.2653], ["Si", 0.8223, 0.9648, 0.4898], ["O", 0.6038, 0.9624, 0.2567], ["Si", 0.4911, 0.671, 0.662], ["O", 0.3548, 0.8331, 0.4961], ["O", 0.1198, 0.771, 0.8196], ["O", 0.4776, 0.4682, 0.3847], ["O", 0.778, 0.7591, 0.1197], ["Si", 0.4932, 0.2142, 0.7337], ["O", 0.1442, 0.9186, 0.9731], ["Si", 0.3202, 0.2146, 0.5594], ["Si", 0.7904, 0.4884, 0.6621], ["Si", 0.3664, 0.1961, 0.9189], ["O", 0.47, 0.601, 0.5531], ["O", 0.4771, 0.3453, 0.7457], ["O", 0.1831, 0.9884, 0.3438], ["O", 0.5343, 0.5935, 0.7589], ["O", 0.9845, 0.2619, 0.5457], ["Si", 0.4778, 0.8232, 0.0218], ["Ga", 0.3747, 0.8126, 0.8364], ["O", 0.0518, 0.5775, 0.3409], ["Si", 0.3713, 0.404, 0.0486], ["O", 0.8759, 0.131, 0.6898], ["Si", 0.1579, 0.4532, 0.9356], ["O", 0.1305, 0.8608, 0.5957], ["O", 0.366, 0.3173, 0.4895], ["O", 0.4707, 0.1504, 0.8494], ["O", 0.7958, 0.9767, 0.1584], ["Si", 0.8273, 0.6061, 0.8851], ["O", 0.9203, 0.4246, 0.4214], ["O", 0.623, 0.6271, 0.3971], ["O", 0.5667, 0.7412, 0.0738], ["Si", 0.1855, 0.2653, 0.7694], ["Si", 0.4834, 0.3463, 0.4348], ["O", 0.8542, 0.5124, 0.9714], ["O", 0.9204, 0.8921, 0.5412], ["Ga", 0.9998, 0.1029, 0.7566], ["O", 0.4586, 0.9249, 0.1047], ["O", 0.0995, 0.8747, 0.1828], ["O", 0.2369, 0.6678, 0.4958], ["O", 0.3726, 0.73, 0.707], ["Si", 0.4989, 0.5916, 0.4229], ["Ga", 0.6108, 0.2378, 0.2313], ["Si", 0.6841, 0.6809, 0.0686], ["Ga", 0.5666, 0.4517, 0.7973], ["Si", 0.0606, 0.6847, 0.8998], ["Si", 0.6036, 0.4504, 0.0602], ["O", 0.5256, 0.8504, 0.8918], ["O", 0.2917, 0.1196, 0.4698], ["O", 0.2222, 0.2545, 0.641], ["O", 0.7887, 0.5686, 0.7656], ["Si", 0.4863, 0.9967, 0.2136], ["O", 0.7711, 0.2646, 0.5529], ["O", 0.0612, 0.2291, 0.7861], ["Si", 0.3622, 0.1898, 0.1558], ["O", 0.3966, 0.322, 0.9478], ["O", 0.2721, 0.9092, 0.7876], ["O", 0.6182, 0.1964, 0.6908], ["O", 0.931, 0.6858, 0.8715], ["O", 0.3969, 0.9908, 0.3109], ["Ga", 0.6773, 0.826, 0.8644], ["O", 0.1161, 0.5677, 0.8846], ["O", 0.8342, 0.6103, 0.3653], ["O", 0.2464, 0.7844, 0.3069], ["O", 0.1946, 0.3838, 0.8287], ["Si", 0.8773, 0.187, 0.5699], ["O", 0.4143, 0.1655, 0.6393], ["O", 0.7859, 0.946, 0.3641], ["Si", 0.6941, 0.8186, 0.6156], ["O", 0.7443, 0.8133, 0.7374], ["O", 0.6711, 0.5574, 0.1094], ["O", 0.6272, 0.4398, 0.9306], ["O", 0.9069, 0.4348, 0.6415], ["O", 0.6931, 0.399, 0.7005], ["O", 0.0975, 0.4576, 0.5429], ["O", 0.281, 0.1538, 0.2518]]}, "structure_after_r2scan": {"lattice_angstrom": [[12.288, 0.117, 0.107], [0.117, 12.211, 0.083], [0.107, 0.083, 12.034]], "sites_fractional": [["O", 0.7194, 0.6776, 0.932], ["O", 0.0747, 0.7259, 0.0303], ["O", 0.7115, 0.9422, 0.5675], ["O", 0.518, 0.2592, 0.345], ["Si", 0.1481, 0.907, 0.8393], ["Si", 0.026, 0.81, 0.5265], ["Ga", 0.9519, 0.4649, 0.0686], ["Si", 0.314, 0.7371, 0.4006], ["O", 0.4867, 0.13, 0.1793], ["O", 0.0682, 0.4004, 0.0091], ["O", 0.2654, 0.1881, 0.8454], ["Si", 0.8087, 0.879, 0.0676], ["O", 0.5623, 0.78, 0.6315], ["O", 0.2646, 0.4751, 0.018], ["Ga", 0.1039, 0.5889, 0.4785], ["Si", 0.0614, 0.8559, 0.06], ["Ga", 0.26, 0.7889, 0.6027], ["O", 0.3602, 0.3232, 0.1604], ["O", 0.0088, 0.682, 0.5523], ["Si", 0.7399, 0.6292, 0.45], ["O", 0.0518, 0.8267, 0.3932], ["Si", 0.935, 0.5247, 0.3286], ["O", 0.7441, 0.7434, 0.5149], ["Si", 0.6636, 0.2969, 0.6144], ["O", 0.362, 0.7756, 0.9831], ["O", 0.4167, 0.6705, 0.3479], ["Si", 0.2895, 0.0594, 0.3562], ["O", 0.4725, 0.4846, 0.0756], ["O", 0.6317, 0.3397, 0.129], ["O", 0.8681, 0.0854, 0.4881], ["O", 0.9357, 0.8841, 0.0336], ["O", 0.9123, 0.4772, 0.2066], ["O", 0.733, 0.9069, 0.9634], ["Si", 0.9848, 0.3915, 0.5339], ["O", 0.5764, 0.3477, 0.531], ["O", 0.7425, 0.5372, 0.5485], ["O", 0.3348, 0.1419, 0.0419], ["O", 0.0634, 0.9878, 0.7799], ["O", 0.7168, 0.1405, 0.2699], ["Si", 0.141, 0.8699, 0.3062], ["Si", 0.7268, 0.0093, 0.2671], ["Si", 0.8229, 0.9623, 0.4928], ["O", 0.6035, 0.9607, 0.2631], ["Si", 0.4891, 0.6729, 0.6594], ["O", 0.3492, 0.8297, 0.4878], ["O", 0.1175, 0.7782, 0.8204], ["O", 0.4758, 0.4677, 0.3827], ["O", 0.775, 0.7563, 0.1195], ["Si", 0.4965, 0.2142, 0.7361], ["O", 0.1384, 0.9245, 0.9737], ["Si", 0.3234, 0.2114, 0.5631], ["Si", 0.7919, 0.4874, 0.6605], ["Si", 0.3683, 0.1987, 0.9239], ["O", 0.4702, 0.6052, 0.5485], ["O", 0.4789, 0.3455, 0.7465], ["O", 0.1829, 0.9867, 0.3489], ["O", 0.5336, 0.594, 0.7567], ["O", 0.9862, 0.2574, 0.5424], ["Si", 0.4766, 0.8232, 0.0223], ["Ga", 0.3728, 0.8148, 0.8365], ["O", 0.0529, 0.5776, 0.3371], ["Si", 0.372, 0.4064, 0.0533], ["O", 0.8774, 0.1383, 0.6958], ["Si", 0.163, 0.4575, 0.9347], ["O", 0.1286, 0.8529, 0.5982], ["O", 0.3678, 0.3151, 0.4921], ["O", 0.4734, 0.1507, 0.8547], ["O", 0.7901, 0.9743, 0.1553], ["Si", 0.8295, 0.6069, 0.8825], ["O", 0.9229, 0.4247, 0.4196], ["O", 0.6235, 0.6223, 0.3892], ["O", 0.5654, 0.7394, 0.0738], ["Si", 0.1884, 0.2703, 0.7728], ["Si", 0.484, 0.3462, 0.4362], ["O", 0.8562, 0.5099, 0.9681], ["O", 0.9175, 0.8856, 0.5467], ["Ga", 0.003, 0.1158, 0.7602], ["O", 0.462, 0.9258, 0.1057], ["O", 0.0902, 0.8836, 0.1847], ["O", 0.2372, 0.6625, 0.489], ["O", 0.3693, 0.7298, 0.7061], ["Si", 0.499, 0.5913, 0.4165], ["Ga", 0.6102, 0.2346, 0.2316], ["Si", 0.6831, 0.6785, 0.069], ["Ga", 0.5657, 0.4518, 0.7965], ["Si", 0.06, 0.69, 0.9016], ["Si", 0.6024, 0.4508, 0.0614], ["O", 0.5231, 0.8498, 0.8891], ["O", 0.2941, 0.1141, 0.4776], ["O", 0.2232, 0.2529, 0.6429], ["O", 0.7927, 0.5698, 0.7622], ["Si", 0.4875, 0.9952, 0.2163], ["O", 0.7729, 0.2653, 0.5492], ["O", 0.0637, 0.2393, 0.7938], ["Si", 0.3624, 0.1914, 0.1627], ["O", 0.3995, 0.3236, 0.9523], ["O", 0.2723, 0.9143, 0.7898], ["O", 0.6214, 0.1964, 0.6913], ["O", 0.9315, 0.6874, 0.8726], ["O", 0.3959, 0.9869, 0.3136], ["Ga", 0.6739, 0.8243, 0.8617], ["O", 0.1186, 0.5733, 0.886], ["O", 0.8357, 0.6121, 0.36], ["O", 0.2435, 0.7841, 0.298], ["O", 0.202, 0.3908, 0.8251], ["Si", 0.8783, 0.1862, 0.5699], ["O", 0.4183, 0.1641, 0.6435], ["O", 0.79, 0.9445, 0.365], ["Si", 0.6891, 0.8177, 0.6118], ["O", 0.7409, 0.8046, 0.7332], ["O", 0.6701, 0.5548, 0.1117], ["O", 0.6273, 0.4425, 0.9299], ["O", 0.9073, 0.4293, 0.6411], ["O", 0.6946, 0.3993, 0.7003], ["O", 0.0991, 0.451, 0.5405], ["O", 0.2814, 0.155, 0.2607]]}, "run_times": ["r²SCAN and HSE06 on the channel's crystal in our DFT code (8 atoms): 8 s on 16 vCPUs (Intel Xeon).", "melt, quench and vibrations of the glass with PET-MAD, 6 runs (116 atoms): 928 to 2,333 s each on 4 vCPUs (AMD EPYC, Intel Xeon).", "r²SCAN relaxation of the glass in our DFT code, 6 runs (116 atoms): 116 to 770 s each on 16 vCPUs (AMD EPYC, Intel Xeon).", "levels of the glass in our DFT code, once with HSE06 and twice with dielectric-dependent PBE0, 6 runs (116 atoms): 387 to 1,150 s each on 16 vCPUs (AMD EPYC, Intel Xeon).", "melt and quench of the insulator on the channel with PET-MAD, 10 runs (296 atoms): 733 to 2,081 s each on 16 vCPUs (AMD EPYC, Intel Xeon).", "r²SCAN relaxation of the stack in our DFT code, 10 runs (392 atoms): 234 to 680 s each on 16 vCPUs (Intel Xeon)."]}